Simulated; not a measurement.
{"formula": "Mn2IrTe6", "space_group": "P-31m", "property": "magnetocrystalline anisotropy and orbital moments", "method": {"name": "r²SCAN with spin–orbit coupling, in the projected form, by second variation, summed by tetrahedra", "program": "dft", "known_error": "On 20 ferromagnetic metals in our tests, given their measured structures and orders, it had the measured easy direction for 16 and the anisotropy constant within a factor of two for 10, but another order can reverse its sign. r²SCAN has no unique form for spins that can tilt. On 60 random magnets with small cells, in the DFT code but with smearing, older PAW data and coarser k-meshes, the spin–orbit part in its multicollinear form, which we trust less, differed from the projected form's by a median of 21%, and had the other sign for 6. In the projected form, second variation came within 10% of self-consistent runs for 56 of the 58 of those that had both."}, "notes": ["These values belong to the calculated collinear order, which may well not be the real one, and another order would have others.", "With so heavy an element, second variation can be a third off a self-consistent result.", "The anisotropy is for 0 K, and includes the dipolar energy. We haven't tested the orbital moments against measurements.", "The remaining notes are on the crystal's structure and ground state.", "r²SCAN+rVV10 can give a metal moments that are too large, or that the real one lacks, and can choose the wrong order."], "structure": {"cell": {"a": 6.862, "c": 5.694}, "sites": [["Mn", "2c", "1/3", "2/3", 0], ["Ir", "1a", 0, 0, 0], ["Te", "6k", 0.3282, 0, 0.2504]], "relaxed_in": "r²SCAN+rVV10", "starting_structure": "a calculated one from the Alexandria database"}, "values": {"anisotropy_constant_MJ_per_m3": 1.93, "anisotropy_energy_meV_per_magnetic_atom": 1.4, "easy_axis": "c", "direction_is_clear_of_the_k_point_error": true, "orbital_moments_μB": {"spins along c": {"Mn": 0.053, "Ir": 0.003, "Te": 0.032}, "spins along [1 −1 0]": {"Mn": 0.051, "Ir": 0.028, "Te": 0.03}}}, "ground_state": {"method": "r²SCAN+rVV10", "program": "dft", "energy_above_hull_meV_per_atom": 34, "magnetic_order": "antiferromagnetic"}, "notes_on_the_results": {"notes": ["In the calculated order, spins are parallel out to 3.96 Å, and opposed in all of the Mn–Mn pairs at 5.69 Å and in none at 6.86 Å. The real crystal's pattern can be another.", "Spin–orbit coupling is added to the collinear state by second variation. In r²SCAN the spin moments within atomic spheres are Mn ±3.63, Ir ±0.04, Te ±0.12 μB.", "The easy axis is c. Spins at right angles to it, along [1 −1 0], cost 1.40 meV per magnetic atom more, so K = 1.93 MJ/m³, to within about 0.17 from the k-points and how they are summed.", "In meV per magnetic atom, the energy along [1 −1 0] less that along c is made of +1.22 from spin–orbit coupling in second variation with smearing, +0.23 from removing the smearing and −0.05 from the dipolar fields between the atoms (without a sample's shape). Half the change in each element's spin–orbit energy is Mn +0.14, Ir +0.22, Te +0.13. That splits what two elements cause together equally between them, and would add up to the first part if second order were exact. Here the shares add up to +0.49, which is far from it, so they are at best a rough guide to which element causes the anisotropy.", "Orbital moments are means over a site's atoms, projected on orthogonalised (Löwdin) atomic orbitals, in second variation, and positive where parallel to the atom's spin.", "The dipolar part is summed over the spin density of the run without spin–orbit coupling. It leaves out each atom's field on itself, taking an atom to be all the points that lie nearest to it.", "In its projected form, r²SCAN sees the spin density only along the direction that is being tested, so a tilt of the spins away from that direction has no exchange field.", "By the DFT code's own check, second variation's spin–orbit part may be off even in sign, through terms of higher order in the coupling or too coarse a k-mesh.", "The finest k-mesh has 3,888 points. The directions' energies are summed on it by tetrahedra, which have no smearing but converge more slowly with the k-mesh. The density, the spin and orbital moments and the elements' shares have a Gaussian smearing of 0.1 eV. The PAW data and the cutoff, of 627 eV, are the defaults of the DFT code."]}, "run_times": {"this_property": ["r²SCAN single point (18 atoms, 144 k-points, spin-polarised): 44 s on 8 vCPUs (Intel Xeon).", "NumPy and SciPy, dipolar sum over the spin density: 13 s on 8 vCPUs (Intel Xeon).", "r²SCAN single point with force-theorem magnetic anisotropy, continued from the converged state, 2 runs (18 atoms, 144 k-points, spin-polarised): 7.5 min (1,152-point k-mesh for the non-self-consistent bands) and 16 min (3,888-point k-mesh for the non-self-consistent bands) on 8 vCPUs (Intel Xeon).", "Together these used 3.3 vCPU-hours."]}}